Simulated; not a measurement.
{"material": "amorphous SiO₂/largely crystalline HfO₂ with an oxide layer of 50% Mg and 50% Nb, at 10.9×10¹⁴ cations/cm²", "family": "thinner and thicker dipole layers between amorphous silica and largely crystalline hafnia", "design": {"dopant": "Mg", "codopant": "Nb", "share": 50, "cations": 12}, "added_cations_1e14_per_cm2": {"Mg": 5.44, "Nb": 5.44}, "method": "Learned potentials made this structure. NEP89 quenched the two films, and PET-MAD relaxed them, and then, with every mass set to 25 u, melted the middle of the stack at 5000 K, held it at 3200 K for 4.5 ps, cooled it to 1400 K in 9 ps and then to 100 K, and relaxed it. r²SCAN at 500 eV (PAW, Γ point, dipole correction) then relaxed it for up to 12 steps, towards 0.12 eV/Å. Atoms tagged 0 stayed where the potentials put them, and those tagged 2 moved as one body. The undoped stacks' and crystalline oxides' values were calculated beforehand in the DFT code, with the same PAW files. A threshold shift is the vacuum step of a blank, which is the same stack with a layer of HfO₂, less this stack's. The blank's layer has as many cations as this one. What HSE06 adds to the blank is taken from a blank with eight. No cell was tested for whether bonds still join the silica to the hafnia.", "check_against_measurements": "At this dose the method failed its check. With La, Al and Y, mean shifts from the blank were 0.37 V off, where predicting no shift gives 0.29, though the three came out in the measured order. From the stack with no layer, which wasn't the check's zero, they were 0.20 V off. The measured values were interpolated or scaled from other doses, and the other elements and quantities are unchecked at this one. Measured with Mg alone, in other stacks: −0.2 V (Ritzenthaler et al., ICICDT 2015) and −0.5 V (Sato et al., VLSI Symposium 2008), both at unknown doses. No measured shift was compared for Nb.", "limits": "There is no silicon channel, gate metal or fixed charge, and the layer was put at the interface by hand. The potentials have no explicit long-range electrostatics. PET-MAD's energies favour large dipoles more than r²SCAN's do, so it probably exaggerates differences between layers. The slab's free faces can set its gap. The melt's height is fixed by an assumed volume for each oxide, which the added thickness mostly repeats.", "note": "This is one small glass. Its step scatters from glass to glass by 0.6 to 1.2 V, depending on the layer, so only the mean of many is a prediction. A state's shares are as the DFT code divides it among the atoms, and another division would give other shares.", "zero_of_the_shifts": "The blank only adds HfO₂ to HfO₂, which should shift nothing, yet its vacuum step lies 0.41 ± 0.05 V from that of the stack with no layer, for an unknown cause. So the zero of these shifts is unsure by about that much, and those from the blank were mostly more negative than the measured ones. This layer's mean shift is negative from the blank and positive from the stack with no layer, so the calculation doesn't show which way it moves a threshold.", "threshold_shift_of_all_cells_V": {"mean": -0.16, "standard_error": 0.075, "cells": 128, "mean_from_the_stack_with_no_layer": 0.25}, "r2SCAN": {"vacuum_step_hafnia_less_silica_eV": -1.537, "slab_gap_eV": 2.985, "highest_filled_state_shares": {"O": 0.94, "Si": 0.04, "Hf": 0.0, "Mg": 0.01, "Nb": 0.01}, "lowest_empty_state_shares": {"O": 0.3, "Si": 0.0, "Hf": 0.02, "Mg": 0.0, "Nb": 0.67}, "threshold_shift_V": 0.252, "largest_force_left_eV_per_angstrom": 0.11, "dopants": {"Mg": {"effective_coordination_number": 4.44, "oxygen_bond_angstrom": 2.012, "share_of_its_oxygens_on_Si": 0.15, "share_of_its_oxygens_on_Hf": 0.45}, "Nb": {"effective_coordination_number": 4.37, "oxygen_bond_angstrom": 1.906, "share_of_its_oxygens_on_Si": 0.3, "share_of_its_oxygens_on_Hf": 0.37}}, "Si_O_Si_bridges": 43, "oxygens_on_one_Si": 10, "O_O_bonds": 0}, "structure_from_the_learned_potentials": {"cell_angstrom": [10.5, 10.5, 30.0], "elements": "O O Si Si Si Si O Si O O O Si O O O O O O O O Si Si Si Si O O O O O O O Si O O O O O O Si O Si O O O Si Si Si Si O O Si Si Si O O O Si O O O O O O Si Si Si O O O O O O Hf O O O Hf O Hf O O Hf Hf O Hf O O O O Hf O Hf Hf O O O O O O O O O O O O O O O O Hf O O Hf Hf O Hf O O O O Hf Hf Hf O Hf Hf Hf Hf O O O O O O Hf O O O O Hf Hf O O Hf Mg O Nb O Mg Nb Mg Nb O O O Nb Nb O Mg Nb O O O O Mg O O O Mg O O O O O O O O", "tags": "010000111110011101010010010000100010011011011011111011111011000100110000112111222221222122211122112221212111111212222112121212211211222112112121111111111111111111111111111111111", "positions_angstrom": [[1.488, 1.186, 6.928], [5.59, 9.606, 12.718], [5.208, 3.607, 6.272], [2.001, 6.512, 8.493], [0.108, 1.765, 7.622], [2.524, 10.424, 6.702], [0.377, 3.906, 10.954], [8.319, 1.157, 12.114], [4.053, 3.31, 11.703], [3.804, 0.944, 12.708], [7.381, 2.431, 12.433], [10.142, 4.735, 7.922], [2.964, 9.984, 8.221], [9.415, 8.889, 10.547], [3.736, 1.434, 9.95], [8.669, 0.432, 13.553], [0.076, 7.246, 5.128], [9.903, 0.271, 16.702], [6.92, 10.474, 6.14], [0.641, 8.252, 15.048], [5.449, 0.636, 6.474], [6.545, 5.991, 6.413], [5.277, 4.254, 11.244], [3.738, 6.014, 6.137], [5.057, 3.62, 7.888], [6.362, 3.717, 10.096], [7.717, 6.801, 5.658], [5.443, 2.107, 5.795], [2.614, 6.814, 5.304], [1.752, 9.341, 5.77], [2.372, 7.007, 9.969], [5.653, 4.68, 8.951], [9.348, 0.839, 7.113], [1.266, 7.563, 7.496], [6.884, 8.39, 10.578], [9.539, 5.99, 7.102], [3.376, 6.123, 7.722], [4.63, 7.482, 11.7], [9.648, 4.927, 10.687], [9.103, 8.836, 6.243], [4.234, 10.088, 13.485], [0.34, 1.784, 9.232], [10.342, 3.314, 7.142], [9.766, 1.634, 11.608], [7.551, 4.024, 12.862], [9.23, 7.217, 6.057], [3.382, 1.88, 11.459], [10.024, 7.152, 14.509], [4.667, 5.315, 10.115], [9.135, 4.549, 9.183], [0.435, 2.309, 10.773], [4.172, 0.146, 9.099], [5.501, 8.766, 11.302], [8.503, 4.753, 11.763], [10.2, 6.441, 10.748], [3.092, 8.887, 13.416], [10.158, 7.852, 11.536], [7.96, 9.428, 8.337], [1.782, 1.901, 11.557], [7.702, 0.302, 10.846], [6.523, 4.466, 5.846], [3.907, 4.44, 5.709], [3.986, 0.092, 5.954], [8.002, 9.427, 9.998], [1.427, 7.761, 5.88], [8.323, 10.082, 6.911], [6.061, 4.68, 12.579], [2.434, 6.097, 12.949], [5.176, 6.732, 5.946], [1.083, 5.178, 8.533], [6.45, 5.825, 8.064], [5.37, 0.556, 8.094], [7.508, 1.923, 20.724], [4.082, 8.377, 18.85], [7.485, 4.31, 23.05], [2.454, 4.882, 17.459], [5.714, 9.785, 19.397], [9.127, 5.714, 21.132], [7.485, 8.091, 24.428], [0.49, 6.844, 22.847], [3.985, 4.316, 23.059], [5.736, 5.426, 23.333], [3.983, 8.094, 24.434], [9.257, 8.257, 20.97], [5.735, 0.182, 23.341], [0.485, 4.315, 23.059], [9.235, 1.545, 24.821], [3.936, 3.369, 19.12], [2.234, 1.55, 24.828], [3.985, 2.846, 24.452], [5.735, 1.547, 24.819], [0.5, 7.178, 20.746], [7.445, 7.205, 20.793], [2.204, 0.461, 21.169], [2.235, 9.242, 24.865], [2.235, 3.994, 24.872], [3.853, 0.549, 19.198], [0.576, 0.606, 19.149], [9.231, 3.99, 24.87], [0.488, 9.569, 23.049], [3.977, 1.596, 22.866], [0.433, 5.78, 19.319], [2.234, 6.799, 24.812], [3.304, 7.16, 16.01], [7.484, 1.592, 22.864], [0.404, 3.249, 18.941], [7.404, 3.369, 19.062], [5.761, 5.681, 21.164], [7.393, 5.996, 19.11], [5.708, 4.486, 19.478], [9.235, 3.036, 20.864], [3.973, 6.845, 22.848], [9.253, 9.66, 19.431], [0.487, 8.092, 24.433], [5.737, 9.238, 24.86], [2.235, 0.188, 23.346], [7.485, 9.565, 23.042], [2.331, 8.31, 20.894], [2.368, 9.768, 17.126], [3.983, 9.569, 23.049], [2.204, 9.742, 19.401], [0.485, 2.845, 24.453], [3.927, 1.898, 20.712], [9.236, 6.795, 24.801], [0.448, 1.874, 20.741], [9.235, 5.426, 23.333], [2.235, 5.432, 23.337], [3.986, 7.181, 20.823], [5.756, 0.512, 21.093], [5.738, 3.992, 24.871], [8.634, 7.091, 15.369], [0.54, 8.603, 19.249], [5.733, 6.798, 24.799], [0.487, 1.597, 22.866], [7.485, 2.843, 24.449], [2.244, 5.737, 21.182], [9.295, 0.45, 21.168], [9.234, 9.235, 24.858], [1.358, 0.427, 14.667], [9.201, 4.556, 19.384], [9.236, 0.182, 23.342], [6.125, 7.444, 17.034], [7.483, 6.838, 22.845], [2.105, 4.544, 19.447], [2.253, 5.711, 14.906], [7.414, 8.742, 19.443], [9.343, 1.192, 15.247], [8.098, 4.22, 14.308], [6.856, 1.572, 17.507], [4.408, 6.849, 17.448], [1.944, 2.299, 14.862], [8.04, 6.85, 17.162], [9.546, 7.575, 13.016], [0.072, 2.698, 15.474], [9.061, 8.125, 17.797], [2.119, 9.413, 15.302], [2.727, 7.415, 11.818], [5.158, 5.033, 17.311], [0.663, 1.756, 17.514], [3.744, 3.575, 16.769], [7.927, 1.962, 15.978], [3.983, 5.923, 19.259], [4.609, 9.57, 10.21], [5.834, 10.372, 17.567], [4.12, 0.597, 16.992], [4.063, 10.347, 15.082], [8.987, 5.157, 17.319], [2.524, 2.039, 16.836], [9.507, 4.42, 15.52], [0.277, 5.744, 14.78], [5.698, 3.002, 20.901], [1.125, 8.476, 11.784], [7.757, 0.74, 19.131], [5.169, 2.385, 16.87], [3.129, 3.895, 15.004], [5.632, 8.252, 21.021], [2.161, 3.008, 20.878]]}, "structure_after_r2SCAN": {"cell_angstrom": [10.5, 10.5, 30.0], "elements": "O O Si Si Si Si O Si O O O Si O O O O O O O O Si Si Si Si O O O O O O O Si O O O O O O Si O Si O O O Si Si Si Si O O Si Si Si O O O Si O O O O O O Si Si Si O O O O O O Hf O O O Hf O Hf O O Hf Hf O Hf O O O O Hf O Hf Hf O O O O O O O O O O O O O O O O Hf O O Hf Hf O Hf O O O O Hf Hf Hf O Hf Hf Hf Hf O O O O O O Hf O O O O Hf Hf O O Hf Mg O Nb O Mg Nb Mg Nb O O O Nb Nb O Mg Nb O O O O Mg O O O Mg O O O O O O O O", "tags": "010000111110011101010010010000100010011011011011111011111011000100110000112111222221222122211122112221212111111212222112121212211211222112112121111111111111111111111111111111111", "positions_angstrom": [[1.488, 1.186, 6.928], [5.552, 9.61, 12.693], [5.208, 3.607, 6.272], [2.001, 6.512, 8.493], [0.108, 1.765, 7.622], [2.524, 10.424, 6.702], [0.366, 3.957, 10.935], [8.247, 1.153, 12.016], [3.976, 3.33, 11.648], [3.753, 0.959, 12.639], [7.306, 2.393, 12.442], [10.142, 4.735, 7.922], [2.964, 9.984, 8.221], [9.423, 8.973, 10.476], [3.667, 1.43, 9.919], [8.613, 0.224, 13.313], [0.076, 7.246, 5.128], [9.613, 0.056, 16.633], [6.92, 10.474, 6.14], [0.458, 8.148, 14.873], [5.449, 0.636, 6.474], [6.545, 5.991, 6.413], [5.21, 4.261, 11.208], [3.738, 6.014, 6.137], [5.057, 3.62, 7.888], [6.33, 3.708, 10.101], [7.717, 6.801, 5.658], [5.443, 2.107, 5.795], [2.614, 6.814, 5.304], [1.752, 9.341, 5.77], [2.362, 7.009, 9.954], [5.653, 4.68, 8.951], [9.348, 0.839, 7.113], [1.266, 7.563, 7.496], [6.898, 8.403, 10.591], [9.539, 5.99, 7.102], [3.376, 6.123, 7.722], [4.625, 7.452, 11.678], [9.588, 4.924, 10.654], [9.103, 8.836, 6.243], [4.157, 10.08, 13.378], [0.328, 1.792, 9.236], [10.342, 3.314, 7.142], [9.68, 1.745, 11.591], [7.452, 4.002, 12.832], [9.23, 7.217, 6.057], [3.314, 1.903, 11.411], [9.848, 7.065, 14.293], [4.639, 5.326, 10.078], [9.105, 4.5, 9.156], [0.385, 2.356, 10.759], [4.172, 0.146, 9.099], [5.493, 8.739, 11.29], [8.483, 4.694, 11.768], [10.085, 6.458, 10.596], [3.016, 8.898, 13.226], [10.114, 7.857, 11.406], [7.96, 9.428, 8.337], [1.712, 1.928, 11.584], [7.647, 0.369, 10.711], [6.523, 4.466, 5.846], [3.907, 4.44, 5.709], [3.986, 0.092, 5.954], [7.98, 9.452, 9.967], [1.427, 7.761, 5.88], [8.323, 10.082, 6.911], [5.987, 4.688, 12.534], [2.36, 6.052, 12.891], [5.176, 6.732, 5.946], [1.083, 5.178, 8.533], [6.45, 5.825, 8.064], [5.37, 0.556, 8.094], [7.328, 1.937, 20.292], [3.877, 8.362, 18.468], [7.275, 4.361, 22.627], [2.31, 5.009, 16.95], [5.452, 9.768, 19.036], [8.932, 5.779, 20.718], [7.276, 8.142, 24.006], [0.28, 6.895, 22.425], [3.775, 4.367, 22.637], [5.526, 5.477, 22.911], [3.774, 8.145, 24.012], [9.068, 8.309, 20.503], [5.526, 0.233, 22.919], [0.276, 4.366, 22.637], [9.025, 1.596, 24.399], [3.726, 3.382, 18.652], [2.024, 1.601, 24.406], [3.775, 2.897, 24.03], [5.526, 1.598, 24.397], [0.28, 7.23, 20.314], [7.262, 7.287, 20.379], [2.008, 0.524, 20.791], [2.026, 9.293, 24.443], [2.025, 4.045, 24.45], [3.649, 0.573, 18.824], [0.421, 0.664, 18.789], [9.022, 4.041, 24.448], [0.278, 9.62, 22.627], [3.768, 1.648, 22.444], [0.245, 5.823, 18.888], [2.024, 6.85, 24.39], [3.061, 7.308, 15.657], [7.274, 1.643, 22.441], [0.205, 3.299, 18.527], [7.213, 3.415, 18.692], [5.52, 5.711, 20.756], [7.134, 6.028, 18.739], [5.518, 4.512, 19.078], [9.042, 3.088, 20.487], [3.763, 6.896, 22.426], [9.062, 9.728, 18.891], [0.277, 8.143, 24.011], [5.528, 9.289, 24.438], [2.026, 0.239, 22.924], [7.276, 9.616, 22.62], [2.123, 8.339, 20.518], [2.158, 9.758, 16.872], [3.774, 9.62, 22.627], [1.983, 9.776, 19.058], [0.275, 2.896, 24.031], [3.716, 1.952, 20.305], [9.027, 6.846, 24.378], [0.241, 1.926, 20.356], [9.025, 5.477, 22.91], [2.025, 5.483, 22.915], [3.772, 7.184, 20.413], [5.581, 0.547, 20.674], [5.528, 4.043, 24.449], [8.418, 7.082, 15.064], [0.362, 8.642, 18.812], [5.524, 6.849, 24.377], [0.277, 1.648, 22.444], [7.275, 2.894, 24.027], [2.044, 5.762, 20.75], [9.086, 0.498, 20.744], [9.024, 9.286, 24.436], [1.099, 0.284, 14.463], [9.014, 4.58, 19.016], [9.027, 0.233, 22.92], [5.873, 7.445, 16.665], [7.274, 6.89, 22.423], [1.909, 4.602, 18.994], [2.019, 5.62, 14.84], [7.206, 8.862, 19.076], [9.261, 0.895, 15.035], [7.874, 4.253, 14.307], [6.701, 1.536, 17.071], [4.166, 6.846, 17.067], [1.767, 2.155, 14.519], [7.768, 6.764, 16.8], [9.406, 7.536, 12.819], [-0.096, 2.496, 15.302], [8.806, 7.968, 17.526], [1.958, 9.284, 15.093], [2.703, 7.382, 11.797], [4.984, 5.038, 16.911], [0.514, 1.789, 17.185], [3.62, 3.536, 16.385], [7.794, 1.73, 15.522], [3.755, 5.916, 18.849], [4.613, 9.572, 10.208], [5.648, 10.392, 17.227], [3.914, 0.623, 16.738], [3.874, 10.31, 14.942], [8.758, 5.098, 16.996], [2.376, 2.024, 16.536], [9.412, 4.256, 15.327], [0.07, 5.645, 14.557], [5.478, 3.029, 20.478], [1.076, 8.423, 11.732], [7.681, 0.851, 18.663], [5.045, 2.38, 16.427], [2.924, 3.782, 14.654], [5.418, 8.27, 20.629], [1.966, 3.071, 20.436]]}, "run_times": ["melt and quench of 2 cells with the learned potential PET-MAD, 64 runs (177 atoms): 2,523 to 6,088 s each on 4 vCPUs (AMD EPYC, Intel Xeon).", "r²SCAN relaxation, 128 runs (177 atoms): 108 to 919 s each on 16 vCPUs (AMD EPYC, Intel Xeon).", "HSE06 single point, 4 runs (177 atoms): 481 to 632 s each on 16 vCPUs (AMD EPYC)."]}